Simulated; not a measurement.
{"formula": "MoCrRh2", "space_group": "I4/mmm", "property": "magnetic ground state among collinear orders", "method": {"name": "r²SCAN", "program": "dft", "known_error": "On metals of V to Ni other than oxides and halides in our tests, it told rightly whether a magnet has a net moment or is an antiferromagnet in 82 of 96, made strong magnets' net moments 14% too large on average, and gave moments to 13 of 22 that have no magnetic order. Its competing phases and elements may have used any of our builds. Put on one zero, their energies agreed within 0.13 meV per atom in nine of ten, but about one magnetic run in fifty ended in another state."}, "notes": ["The moments are spins alone, and a site's is that within a sphere whose radius is about 0.4 of its atom's shortest bond.", "r²SCAN puts the magnetic metals Cr, Fe and Co too low in energy beside many of their compounds, so one that has been made can seem unstable, most of all where that element is among its competing phases.", "Plain r²SCAN's moments in the antiferromagnetic metals that we tested were about right where the measured ones are large, but 1 to 2 μB too high where those are about 2 μB or less. Plain r²SCAN also gives moments, small or large, to many metals that have no magnetic order."], "caution": "Some of these results are doubtful; see the notes after them.", "structure": {"cell": {"a": 3.835, "c": 7.577}, "sites": [["Mo", "2a", 0, 0, 0], ["Cr", "2b", 0, 0, 0.5], ["Rh", "4d", 0, 0.5, 0.25]], "relaxed_in": "r²SCAN", "starting_structure": "a calculated one from the Alexandria database"}, "values": {"magnetic_order": "antiferromagnetic", "kind_of_order_is_decided_in_this_method": true, "net_moment_μB_per_formula_unit": 0.0, "site_moments_μB": {"Mo": [0.6, -0.6], "Cr": [2.52, -2.52]}, "list_of_orders": [{"order": "the ground state's order (spins opposed in none of the Cr–Cr pairs at 3.84 Å and all at 4.66 Å)", "energy_meV_per_magnetic_atom": -116}, {"order": "spins opposed in half of the Cr–Cr pairs at 3.84 Å and 3/4 at 4.66 Å", "energy_meV_per_magnetic_atom": -68}, {"order": "spins opposed in all of the Cr–Cr pairs at 3.84 Å and half at 4.66 Å", "energy_meV_per_magnetic_atom": -47}, {"order": "parallel spins", "energy_meV_per_magnetic_atom": 0}]}, "ground_state": {"method": "r²SCAN", "program": "dft", "energy_above_hull_meV_per_atom": 80}, "notes_on_the_results": {"notes": ["By their coarse meshes of k-points, the list's energies can be several meV off.", "Spins are parallel out to 3.84 Å, and opposed in all of the Cr–Cr pairs at 4.66 Å and in none at 5.42 Å. The spins form alternating (001) layers, 3.8 Å apart.", "This is the lowest state found from seven collinear starts. The list's distances and energies, per Cr, are from rougher runs with fewer k-points, on the structure relaxed from parallel spins. With the full k-points, and relaxed only where that promised a gain, this state lies 112 meV per Cr below parallel spins. Relaxing this order promised next to no gain, so its structure is the one to which the parallel start relaxed. The list leaves out further states, from +27 up."]}}